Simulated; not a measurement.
{"formula": "La3CuGeSe7", "space_group": "P6_3", "property": "the gap in a hybrid made for molecules, with unscreened exchange at long range", "method": {"name": "a long-range corrected hybrid, starting from the crystal as relaxed in r²SCAN+rVV10", "program": "dft", "settings": {"hybrid": "LC-wPBE"}, "run_in": "LC-ωPBE", "as_run": ["The DFT code calculated the crystal as relaxed in r²SCAN+rVV10, with no atom moved, in LC-ωPBE, which has no exact exchange at short range and 100% at long range, on PBE."], "in_general": "CAM-B3LYP (Yanai et al., 2004) and LC-ωPBE (Vydrov and Scuseria, 2006) lack a crystal's screening. Spin–orbit coupling and zero-point motion are left out. Allowing for those, in our tests CAM-B3LYP's gaps were 1 to 3 eV too wide in semiconductors and main-group oxides, and LC-ωPBE's 4 to 5, reaching 5 and 7 with partly filled d shells. CAM-B3LYP was within about 1 eV in alkali halides and alkaline-earth fluorides. The DFT code gives the levels and the moments. Our own scripts find the band edges, taking levels between the k-mesh's points from a like hybrid of shorter range."}, "notes": ["The DFT code calculated the crystal as relaxed in r²SCAN+rVV10, with no atom moved, in LC-ωPBE, which has no exact exchange at short range and 100% at long range, on PBE."], "structure": {"cell": {"a": 10.718, "c": 6.154}, "sites": [["La", "6c", 0.1306, 0.3562, 0], ["Cu", "2a", 0, 0, 0.0274], ["Ge", "2b", "1/3", "2/3", 0.4147], ["Se", "2b", "1/3", "2/3", 0.7924], ["Se", "6c", 0.0926, 0.2524, 0.5165], ["Se", "6c", 0.1006, 0.5797, 0.2644]], "relaxed_in": "r²SCAN+rVV10", "starting_structure": "a measured one from the Crystallography Open Database"}, "values": {"band_gap_by_LC-ωPBE_in_eV": 6.68}, "notes_on_the_results": {"notes": ["Band gap (LC-ωPBE): 6.68 eV, indirect, from a point near k = (0, 0, 0.14) to a point near k = (0, 0, 0.35). At their nearest, the two edges' k-points lie 0.21 Å⁻¹ apart. The least direct gap is 6.76 eV, at a point near k = (0, 0, 0.32). r²SCAN+rVV10's own gap is 1.53 eV, and its least direct gap is 1.57 eV. Here k is in the reciprocal axes of the conventional cell."]}, "run_times": {"this_calculation": ["LC-ωPBE single point (24 atoms, 36 k-points): 11 min on 32 vCPUs (Intel Xeon).", "The DFT code, double-range-separated hybrid single point with band energies (24 atoms, 36 k-points, bands at 6 k-points): 6.4 min on 32 vCPUs (AMD EPYC).", "Together these used 9.5 vCPU-hours."]}}